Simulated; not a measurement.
{"formula": "La6IrBr10", "space_group": "P-1", "property": "refractive index and optical absorption", "method": {"name": "r²SCAN+rVV10 by independent particles, moved to HSE06's gap, without excitons, local fields, phonons or spin–orbit coupling", "program": "dft", "known_error": "We have no test on magnets, and in our tests on 54 other crystals with direct gaps over 1.2 eV, it missed the refractive index measured below the gap by 3% on average."}, "notes": ["The onsets share the error of HSE06's gap. We have no test on such magnets, and in our tests on 44 magnetic insulators of 3d metals HSE06 missed the measured gap by 0.7 eV on average.", "Coordinates of k are in the reciprocal axes of the conventional cell.", "The remaining notes are on the crystal's structure and ground state.", "r²SCAN+rVV10 can choose the wrong magnetic order, or give one to a crystal that really has none."], "caution": "Some of these results are doubtful; see the notes after them.", "values": {"refractive_index_at_long_wavelengths": 2.68, "electronic_permittivity": 7.21, "refractive_index_at_589_nm": 1.92, "refractive_index_at_589_nm_by_polarisation": {"at 11° from a": 1.71, "at 26° from b": 1.86, "at 49° from c": 2.16}, "birefringence_at_long_wavelengths": 0.288, "birefringence_at_589_nm": 0.445, "abbe_number": null, "onset_of_direct_absorption_at_1_per_μm_eV": 0.59, "onset_above_band_gap_eV": 0.09, "onset_of_direct_absorption_at_10_per_μm_eV": 1.29, "direct_absorption_at_589_nm_per_μm": 12, "efficiency_of_an_ideal_solar_cell_0.5_μm_thick_by_direct_absorption_percent": 13.5}, "structure": {"cell": {"a": 7.737, "b": 9.504, "c": 9.587, "alpha": 111.24, "beta": 97.29, "gamma": 108.17}, "sites": [["La", "2i", 0.0159, 0.6939, 0.8954], ["La", "2i", 0.1356, 0.049, 0.7482], ["La", "2i", 0.3848, 0.1585, 0.2019], ["Ir", "1a", 0, 0, 0], ["Br", "2i", 0.0986, 0.3741, 0.8324], ["Br", "2i", 0.1823, 0.7238, 0.6284], ["Br", "2i", 0.263, 0.0697, 0.4552], ["Br", "2i", 0.3892, 0.4899, 0.287], ["Br", "2i", 0.4422, 0.8243, 0.0765]], "relaxed_in": "r²SCAN+rVV10", "starting_structure": "a guess, made by putting other elements into another crystal's structure, and relaxing or resizing it with learned potentials"}, "ground_state": {"method": "r²SCAN+rVV10", "program": "dft", "energy_above_hull_meV_per_atom": 36, "magnetic_order": "ferromagnetic", "kind_of_order_is_decided_in_this_method": false}, "notes_on_the_results": {"notes": ["Every transition is moved up by 0.33 eV, which makes the least direct gap 0.57 eV, as in HSE06. The band gap in HSE06 is 0.50 eV, and without phonons nothing is absorbed between the two.", "The transition across r²SCAN+rVV10's least direct gap, at a point near k = (0.4, −0.25, 0), is weak: its Kane energy 2|p|²/m is 0.02 eV, as a mean over polarisations. No transition at that point up to 3.0 eV higher has a mean Kane energy of 1 eV.", "Some polarisation reaches 1 per μm at 0.57 eV, and at 1.12 eV all of them do, a spread of 0.54 eV. The first polarisation lies at 7° from b and the last at 39° from b, 32° apart. In between, the strongest absorption falls back to 1.5 per μm, at 0.90 eV.", "Up to 8 eV, the mean ε₂, smoothed by 0.1 eV, has 5 peaks, of which the lowest in energy and the most prominent are 1.7 at 0.7 eV, 5.9 at 1.4 eV, 3.8 at 4.1 eV and 6.4 at 6.0 eV.", "Light of 589 nm lies above the direct gap, so the index there is the real part of a complex one, which we haven't tested and which can change fast with the wavelength. The mean index rises by 0.1606 from 656 to 486 nm, for an Abbe number of 5.7, which doesn't count, since the crystal absorbs at or near those wavelengths.", "Sunlight (AM1.5G) offers 66.7 mA/cm² above the band gap of 0.50 eV, of which a film 500 nm thick on a mirror, with no reflection at its front, absorbs 60.9 by direct transitions. With only the radiative loss of a perfect absorber with that gap, a film's efficiency would be 13.5%. That is as uncertain as the absorption near the edge.", "The shift exceeds the gap that it corrects, so the strength of the absorption near the edge is uncertain. Where that absorption is strong, the index is uncertain too, even at long wavelengths. In a magnet one shift for all transitions is crude, and those within an ion's own shell, which colour many such crystals, are missing. If p, d or f levels of Ir form a band edge, spin–orbit coupling mixes them, which can brighten a weak or forbidden transition, though not one that parity forbids, and can shrink the spread between polarisations. r²SCAN+rVV10 misplaces the f levels of La, so the transitions from or to them are unreliable.", "The remaining notes are on the crystal's structure and ground state.", "The magnetic order is undecided, since a rougher run with opposed spins, which are slight within the atomic spheres, ended near or below parallel spins and wasn't followed up.", "In r²SCAN+rVV10, a gap as narrow as this crystal's is often half the real one, or less."]}, "run_times": {"this_property": ["HSE06 single point with band energies, 3 runs (17 atoms, 18 k-points, spin-polarised): from 77 s (bands at 7 k-points) to 2.5 min (bands at 15 k-points) on 32 vCPUs (Intel Xeon), summing to 5.8 min.", "PBEsol+U single point (17 atoms, 8 k-points, spin-polarised): 30 s on 4 vCPUs (Intel Xeon).", "HSE06 single point (17 atoms, 18 k-points, spin-polarised): 60 s on 32 vCPUs (Intel Xeon).", "r²SCAN+rVV10 single point with independent-particle optics (17 atoms, 80 k-points, 256 bands, k·p interpolation between the k-points, spin-polarised): 6.0 min on 16 vCPUs (Intel Xeon).", "r²SCAN+rVV10 single point with independent-particle optics (17 atoms, 80 k-points, 1 k-point for the optics, 100 empty bands, spin-polarised): 2.2 min on 16 vCPUs (Intel Xeon).", "Together these used 5.9 vCPU-hours."]}}